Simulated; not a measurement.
{"formula": "BaSe3", "space_group": "P-42_1m", "property": "large polarons", "method": {"name": "r²SCAN+rVV10, by Fröhlich's model and Feynman's solution of it, from the band masses, the Born charges and the vibrations at Γ, with the response to a field in r²SCAN", "program": "dft", "known_error": "In our tests on six simple semiconductors and halides, the electrons' coupling lay within 20% of the value that follows from measurements in five (listed by Devreese, arXiv:cond-mat/0004497) and was half of it in CuCl (whose measured phonon we took from memory), and holes, edges of d or f bands and compounds of Pb, Bi or Po weren't tested."}, "notes": ["Spin–orbit coupling is left out. Where the edge is made of the p, d or f levels of Se, it can change a mass severalfold, and the other values change with the mass.", "Masses are in electron masses, at the polar phonons' energy from each band edge, and α is the Fröhlich coupling. The model leaves out short-range forces, which can trap a carrier whatever its α.", "Here k is in the reciprocal vectors of the cell that is given.", "The remaining notes are on the crystal's structure and ground state.", "The gap in r²SCAN+rVV10 is typically 20 to 30% too narrow, by our tests."], "caution": "Some of these results are doubtful; see the notes after them.", "values": {"electron_frohlich_coupling": 1.23, "electron_polaron_binding_meV": 21, "electron_polaron_mass_m_e": 0.57, "hole_frohlich_coupling": 2.12, "hole_polaron_binding_meV": 36, "hole_polaron_mass_m_e": 2.6, "mean_longitudinal_polar_phonon_meV": 16}, "structure": {"cell": {"a": 7.298, "c": 4.231}, "sites": [["Ba", "2a", 0, 0, 0], ["Se", "2c", 0, 0.5, 0.171], ["Se", "4e", 0.1916, 0.6916, 0.485]], "relaxed_in": "r²SCAN+rVV10", "starting_structure": "a measured one from the Crystallography Open Database"}, "ground_state": {"method": "r²SCAN+rVV10", "program": "dft", "energy_above_hull_meV_per_atom": 0, "magnetic_order": "none"}, "notes_on_the_results": {"notes": ["ε∞ is 7.26 and ε₀ is 13.3, and 1/ε∞ − 1/ε₀, as a mean over directions, is 0.0624. The longitudinal polar modes that screen most lie between 12 and 18 meV.", "Electrons, at a point near k = (0, 0, 0.14): the conductivity mass is 0.46, and α uses ⟨√m⟩² = 0.46. Summed over the polar modes, α is 1.23, and with a mean phonon of 16 meV the length √(ħ/2mω) is 22.4 Å. The polaron is bound by 20.6 meV, and its mass is 0.57.", "Holes, at Γ: the conductivity mass is 1.7, and α uses ⟨√m⟩² = 1.4, over 2 bands. Summed over the polar modes, α is 2.12, and with a mean phonon of 16 meV the length √(ħ/2mω) is 13.1 Å. The polaron is bound by 35.7 meV, and its mass is 2.6. The bands' mixing, which is left out, would make the polaron heavier. By direction and band, the masses run from about 0.46 to 3.6 or more, so one mass stands for them only roughly.", "With so narrow a calculated gap, ε∞ and a light band's mass can be far off, and the polarons' values with them.", "The remaining notes are on the crystal's structure and ground state.", "Learned potentials relaxed some other structures of this formula and put them higher, and DFT didn't calculate them, so one may still be lower."]}, "run_times": {"this_property": ["r²SCAN+rVV10 finite-difference Γ-point phonons with their ground state (8 atoms, 90 k-points): 98 s on 16 vCPUs (AMD EPYC).", "r²SCAN DFPT permittivity and Born charges with their ground state (8 atoms, 90 k-points, 360-point k-mesh for the field's response in a reduced basis): 93 s on 16 vCPUs (AMD EPYC).", "r²SCAN+rVV10 single point with band energies, 3 runs (8 atoms, 48 k-points): from 16 s (bands at 1 k-point) to 45 s (bands at 50 k-points) on 4 vCPUs (Intel Xeon), summing to 1.8 min.", "Together these used 58 vCPU-minutes."]}}